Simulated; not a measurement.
{"material": "amorphous SiO₂/largely crystalline HfO₂ with an oxide layer of 50% Ge and 50% Nb", "family": "dipole layers between amorphous silica and largely crystalline hafnia", "design": {"dopant": "Nb", "codopant": "Ge", "share": 50}, "added_cations_1e14_per_cm2": {"Ge": 3.63, "Nb": 3.63}, "method": "Learned potentials made this structure. NEP89 quenched the two films, and PET-MAD relaxed them, and then, with every mass set to 25 u, melted the middle of the stack at 5000 K, held it at 3200 K for 4.5 ps, cooled it to 1400 K in 9 ps and then to 100 K, and relaxed it. r²SCAN at 500 eV (PAW, Γ point, dipole correction) then relaxed it for up to 12 steps, towards 0.12 eV/Å. Atoms tagged 0 stayed where the potentials put them, and those tagged 2 moved as one body. The undoped stacks' and crystalline oxides' values were calculated beforehand in the DFT code, with the same PAW files. A threshold shift is the vacuum step of a blank, which is the same stack with a layer of HfO₂, less this stack's.", "check_against_measurements": "This method missed its check: for six elements, differences between mean shifts were 0.32 V off, where 0.25 was allowed and predicting no change gives 0.44. That supports a large change's direction, and not its size. The other quantities are unchecked. No measured shift was compared for Ge. No measured shift was compared for Nb.", "limits": "There is no silicon channel, gate metal or fixed charge, and the layer was put at the interface by hand. The potentials have no explicit long-range electrostatics. PET-MAD's energies favour large dipoles more than r²SCAN's do, so it probably exaggerates differences between layers. The slab's free faces can set its gap. The melt's height is fixed by an assumed volume for each oxide, which the added thickness mostly repeats.", "note": "This is one small glass. Its step scatters from glass to glass by 0.6 to 1.2 V, depending on the layer, so only the mean of many is a prediction. A state's shares are as the DFT code divides it among the atoms, and another division would give other shares.", "zero_of_the_shifts": "The blank only adds HfO₂ to HfO₂, which should shift nothing, yet its vacuum step lies 0.26 ± 0.05 V from that of the stack with no layer, for an unknown cause. So the zero of these shifts is unsure by about that much, and those from the blank were mostly more negative than the measured ones. This layer's mean shift is negative from the blank and positive from the stack with no layer, so the calculation doesn't show which way it moves a threshold.", "threshold_shift_of_all_cells_V": {"mean": -0.135, "standard_error": 0.064, "cells": 125, "mean_from_the_stack_with_no_layer": 0.124}, "r2SCAN": {"vacuum_step_hafnia_less_silica_eV": -1.909, "slab_gap_eV": 3.432, "highest_filled_state_shares": {"O": 0.93, "Si": 0.07, "Hf": 0.0, "Nb": 0.0, "Ge": 0.0}, "lowest_empty_state_shares": {"O": 0.3, "Si": 0.01, "Hf": 0.06, "Nb": 0.63, "Ge": 0.0}, "threshold_shift_V": 0.132, "largest_force_left_eV_per_angstrom": 0.084, "dopants": {"Ge": {"effective_coordination_number": 3.96, "oxygen_bond_angstrom": 1.75, "share_of_its_oxygens_on_Si": 0.53, "share_of_its_oxygens_on_Hf": 0.47}, "Nb": {"effective_coordination_number": 4.66, "oxygen_bond_angstrom": 1.912, "share_of_its_oxygens_on_Si": 0.38, "share_of_its_oxygens_on_Hf": 0.31}}, "Si_O_Si_bridges": 37, "oxygens_on_one_Si": 21, "O_O_bonds": 0}, "structure_from_the_learned_potentials": {"cell_angstrom": [10.5, 10.5, 30.0], "elements": "O O Si O Si Si Si O O O O Si O O O O O O O Si O Si O Si O Si Si O O Si O Si O O O O O Si O O Si O Si Si O O Si O O O O Si Si O O O Si O Si O O O O O O O O Si O Si Si O O O O O Hf O O Hf Hf Hf O O Hf O O O O O Hf O O Hf Hf Hf Hf O O O O O Hf O Hf O O O Hf O O O O O O O Hf Hf Hf Hf Hf O Hf Hf O O O O O O Hf O O Hf O O O Hf O O Hf O O O Nb O O Ge O O O O Ge Ge O O O O Nb O O O O O O O Nb Nb Ge O", "tags": "10101110010010010110101010010010010000111011101000000100111001110110001011212111111121122221121212111121122121122222111111212111111121111221111111111111111111111111111111", "positions_angstrom": [[3.456, 1.17, 10.022], [4.858, 1.587, 7.705], [4.883, 6.713, 9.586], [4.294, 5.002, 6.783], [0.721, 3.338, 11.352], [2.28, 0.648, 11.038], [0.625, 7.99, 15.986], [9.667, 4.363, 6.188], [8.791, 8.791, 8.331], [1.153, 1.811, 11.046], [9.619, 6.216, 7.851], [8.195, 3.984, 6.808], [2.021, 4.286, 11.564], [8.882, 0.385, 5.236], [7.023, 5.058, 6.452], [5.252, 2.838, 15.161], [2.601, 3.229, 5.972], [7.65, 8.896, 14.09], [3.347, 4.473, 15.964], [2.325, 1.642, 6.072], [10.211, 3.331, 12.623], [7.65, 1.052, 6.082], [1.638, 9.721, 10.555], [9.894, 7.629, 8.587], [7.225, 3.484, 13.185], [5.708, 5.776, 7.04], [1.197, 8.036, 6.312], [9.98, 9.481, 11.982], [0.794, 8.129, 7.909], [0.125, 5.529, 6.757], [5.666, 7.835, 10.381], [8.999, 10.402, 8.337], [2.305, 1.253, 7.676], [5.512, 7.965, 15.39], [0.942, 1.291, 5.33], [7.701, 0.554, 7.634], [5.988, 5.991, 8.628], [3.509, 1.893, 8.582], [4.486, 3.832, 12.427], [7.451, 9.369, 11.321], [3.476, 4.954, 11.874], [0.524, 9.231, 5.459], [6.264, 8.377, 11.758], [2.628, 1.486, 17.892], [3.364, 6.02, 13.102], [8.339, 3.732, 8.405], [4.945, 4.263, 16.016], [3.242, 3.494, 8.592], [4.696, 9.592, 7.148], [5.389, 7.23, 6.378], [7.774, 2.646, 6.029], [4.857, 0.524, 6.447], [4.173, 8.086, 7.056], [10.362, 3.859, 10.051], [3.883, 7.493, 8.55], [3.593, 0.827, 5.463], [8.914, 4.478, 9.717], [10.004, 8.963, 15.469], [0.59, 8.629, 11.181], [1.544, 5.079, 7.417], [6.196, 0.616, 5.549], [8.537, 1.082, 12.372], [4.051, 5.702, 10.548], [10.313, 7.64, 10.143], [0.556, 6.672, 5.691], [9.105, 0.362, 9.882], [3.086, 8.72, 14.195], [10.387, 0.167, 5.816], [2.803, 8.039, 6.195], [2.924, 4.26, 7.187], [8.731, 10.336, 11.392], [10.269, 0.291, 7.427], [7.158, 3.018, 20.154], [8.451, 1.121, 21.872], [6.129, 4.57, 22.94], [0.059, 6.766, 16.947], [1.854, 6.316, 23.917], [5.042, 6.36, 21.515], [2.166, 5.731, 18.768], [1.271, 6.437, 20.412], [4.223, 6.52, 19.058], [5.84, 0.957, 16.339], [5.752, 5.328, 15.079], [8.472, 8.191, 21.967], [9.539, 1.068, 23.695], [6.593, 1.212, 18.4], [2.659, 9.792, 21.997], [6.127, 1.07, 22.947], [8.325, 2.818, 24.041], [3.184, 8.068, 23.878], [7.017, 6.322, 22.322], [1.619, 1.501, 16.613], [0.898, 1.006, 21.128], [1.854, 9.814, 23.92], [4.076, 8.053, 22.053], [7.018, 2.819, 22.322], [1.122, 2.832, 20.538], [8.323, 6.312, 24.037], [7.635, 6.314, 20.434], [4.181, 1.873, 17.489], [7.32, 9.978, 16.588], [0.401, 8.192, 20.761], [9.541, 4.568, 23.682], [2.23, 2.679, 18.939], [5.265, 2.887, 19.196], [3.18, 1.066, 23.868], [0.103, 2.81, 22.978], [3.017, 7.791, 20.165], [7.018, 9.82, 22.325], [8.472, 4.456, 21.988], [2.588, 6.196, 22.058], [8.323, 9.814, 24.048], [0.102, 6.315, 22.981], [0.101, 9.814, 22.99], [6.127, 8.07, 22.949], [0.814, 4.563, 24.755], [4.196, 4.583, 22.081], [4.18, 1.049, 22.066], [5.529, 9.964, 19.277], [8.908, 4.702, 19.921], [1.895, 5.48, 16.808], [4.827, 9.882, 17.405], [9.539, 8.068, 23.69], [8.914, 8.134, 19.897], [3.182, 4.57, 23.867], [7.361, 1.305, 14.907], [9.821, 10.053, 19.451], [9.958, 6.398, 19.455], [5.492, 7.983, 19.277], [3.757, 6.897, 17.148], [3.782, 8.724, 16.158], [5.085, 9.748, 21.445], [0.814, 1.068, 24.764], [8.504, 1.159, 19.461], [1.314, 7.596, 12.174], [0.448, 4.668, 20.893], [9.716, 2.747, 19.781], [1.853, 2.815, 23.915], [0.813, 8.062, 24.762], [5.074, 2.819, 21.589], [1.313, 9.896, 20.204], [0.658, 3.985, 16.915], [8.25, 7.831, 18.044], [2.652, 2.89, 22.006], [8.802, 2.529, 13.671], [4.449, 1.103, 19.982], [4.505, 0.066, 15.037], [2.336, 7.336, 13.522], [9.248, 1.553, 17.54], [2.358, 0.074, 18.672], [9.898, 1.126, 14.784], [9.261, 3.489, 15.217], [5.598, 2.894, 13.371], [4.363, 0.002, 13.272], [7.37, 9.878, 20.205], [5.459, 1.292, 12.756], [5.039, 9.138, 12.474], [8.442, 4.875, 17.953], [6.69, 6.93, 14.557], [6.599, 7.05, 12.668], [5.511, 4.129, 17.531], [1.376, 6.823, 14.97], [1.832, 8.724, 16.71], [8.166, 5.463, 10.587], [8.237, 6.501, 15.545], [4.316, 4.577, 19.912], [8.429, 10.101, 15.158], [10.377, 2.324, 16.342], [8.778, 6.401, 17.221], [2.845, 0.482, 12.546]]}, "structure_after_r2SCAN": {"cell_angstrom": [10.5, 10.5, 30.0], "elements": "O O Si O Si Si Si O O O O Si O O O O O O O Si O Si O Si O Si Si O O Si O Si O O O O O Si O O Si O Si Si O O Si O O O O Si Si O O O Si O Si O O O O O O O O Si O Si Si O O O O O Hf O O Hf Hf Hf O O Hf O O O O O Hf O O Hf Hf Hf Hf O O O O O Hf O Hf O O O Hf O O O O O O O Hf Hf Hf Hf Hf O Hf Hf O O O O O O Hf O O Hf O O O Hf O O Hf O O O Nb O O Ge O O O O Ge Ge O O O O Nb O O O O O O O Nb Nb Ge O", "tags": "10101110010010010110101010010010010000111011101000000100111001110110001011212111111121122221121212111121122121122222111111212111111121111221111111111111111111111111111111", "positions_angstrom": [[3.484, 1.197, 10.029], [4.858, 1.587, 7.705], [4.932, 6.785, 9.578], [4.294, 5.002, 6.783], [0.76, 3.503, 11.256], [2.275, 0.761, 11.038], [0.721, 8.418, 15.963], [9.667, 4.363, 6.188], [8.791, 8.791, 8.331], [1.198, 1.97, 11.008], [9.619, 6.216, 7.851], [8.195, 3.984, 6.808], [2.018, 4.48, 11.524], [8.882, 0.385, 5.236], [7.023, 5.058, 6.452], [5.24, 3.154, 15.069], [2.601, 3.229, 5.972], [7.68, 9.237, 14.092], [3.464, 4.919, 16.013], [2.325, 1.642, 6.072], [10.212, 3.539, 12.494], [7.65, 1.052, 6.082], [1.605, 9.852, 10.551], [9.894, 7.629, 8.587], [7.222, 3.682, 13.034], [5.708, 5.776, 7.04], [1.197, 8.036, 6.312], [9.954, 9.56, 11.975], [0.794, 8.129, 7.909], [0.125, 5.529, 6.757], [5.75, 7.933, 10.308], [8.999, 10.402, 8.337], [2.305, 1.253, 7.676], [5.639, 8.264, 15.455], [0.942, 1.291, 5.33], [7.701, 0.554, 7.634], [5.988, 5.991, 8.628], [3.509, 1.893, 8.582], [4.442, 3.972, 12.408], [7.431, 9.602, 11.276], [3.465, 5.125, 11.882], [0.524, 9.231, 5.459], [6.278, 8.569, 11.674], [2.643, 1.964, 17.852], [3.356, 6.18, 13.124], [8.339, 3.732, 8.405], [5.044, 4.601, 15.922], [3.242, 3.494, 8.592], [4.696, 9.592, 7.148], [5.389, 7.23, 6.378], [7.774, 2.646, 6.029], [4.857, 0.524, 6.447], [4.173, 8.086, 7.056], [10.429, 3.986, 9.929], [3.883, 7.493, 8.55], [3.593, 0.827, 5.463], [8.961, 4.578, 9.634], [10.065, 9.343, 15.43], [0.58, 8.735, 11.171], [1.544, 5.079, 7.417], [6.196, 0.616, 5.549], [8.629, 1.243, 12.377], [4.085, 5.85, 10.582], [10.351, 7.704, 10.141], [0.556, 6.672, 5.691], [9.153, 0.433, 9.856], [3.258, 8.937, 14.151], [10.387, 0.167, 5.816], [2.803, 8.039, 6.195], [2.924, 4.26, 7.187], [8.76, 10.488, 11.384], [10.269, 0.291, 7.427], [7.2, 3.494, 20.144], [8.502, 1.66, 21.869], [6.172, 5.126, 22.929], [0.172, 7.254, 17.001], [1.897, 6.872, 23.906], [5.069, 6.909, 21.506], [2.207, 6.224, 18.819], [1.293, 6.986, 20.432], [4.253, 7.062, 19.119], [5.881, 1.359, 16.297], [5.876, 5.643, 14.997], [8.504, 8.735, 21.96], [9.582, 1.624, 23.684], [6.625, 1.681, 18.36], [2.7, 10.334, 22.0], [6.17, 1.626, 22.936], [8.368, 3.374, 24.03], [3.226, 8.624, 23.867], [7.06, 6.878, 22.311], [1.614, 1.969, 16.586], [1.002, 1.559, 21.123], [1.897, 10.37, 23.909], [4.121, 8.62, 22.046], [7.06, 3.375, 22.311], [1.18, 3.373, 20.5], [8.366, 6.868, 24.026], [7.674, 6.846, 20.432], [4.196, 2.289, 17.438], [7.396, 10.41, 16.576], [0.413, 8.744, 20.794], [9.584, 5.124, 23.671], [2.265, 3.19, 18.879], [5.336, 3.381, 19.113], [3.222, 1.622, 23.857], [0.145, 3.366, 22.968], [3.011, 8.361, 20.174], [7.06, 10.376, 22.314], [8.506, 5.001, 21.984], [2.628, 6.744, 22.054], [8.365, 10.37, 24.037], [0.144, 6.871, 22.97], [0.144, 10.37, 22.979], [6.169, 8.626, 22.938], [0.857, 5.119, 24.744], [4.242, 5.128, 22.074], [4.224, 1.616, 22.059], [5.546, 10.505, 19.271], [8.977, 5.239, 19.937], [1.991, 5.914, 16.842], [4.895, 10.314, 17.385], [9.582, 8.624, 23.68], [8.958, 8.696, 19.891], [3.224, 5.126, 23.856], [7.375, 1.663, 14.828], [9.867, 10.605, 19.458], [9.997, 6.947, 19.479], [5.507, 8.534, 19.355], [3.843, 7.338, 17.203], [3.909, 9.105, 16.136], [5.123, 10.315, 21.456], [0.857, 1.624, 24.753], [8.538, 1.703, 19.447], [1.358, 7.775, 12.2], [0.485, 5.203, 20.903], [9.767, 3.274, 19.804], [1.896, 3.371, 23.904], [0.856, 8.618, 24.751], [5.116, 3.373, 21.617], [1.359, 10.423, 20.218], [0.694, 4.47, 16.813], [8.33, 8.331, 18.036], [2.692, 3.468, 21.988], [8.822, 2.808, 13.579], [4.488, 1.657, 19.978], [4.603, 0.354, 14.979], [2.425, 7.572, 13.518], [9.262, 2.124, 17.541], [2.397, 0.563, 18.665], [9.924, 1.51, 14.786], [9.294, 3.88, 15.068], [5.613, 3.067, 13.289], [4.382, 0.164, 13.218], [7.403, 10.419, 20.201], [5.463, 1.465, 12.683], [5.015, 9.329, 12.323], [8.536, 5.381, 17.969], [6.809, 7.276, 14.549], [6.689, 7.33, 12.66], [5.699, 4.392, 17.392], [1.458, 7.19, 15.001], [1.946, 9.185, 16.621], [8.247, 5.599, 10.493], [8.367, 6.912, 15.548], [4.455, 5.102, 19.85], [8.473, 10.474, 15.121], [10.385, 2.804, 16.283], [8.888, 6.902, 17.23], [2.828, 0.625, 12.552]]}, "run_times": ["melt and quench of 2 cells with the learned potential PET-MAD, 64 runs (170 atoms): 2,487 to 5,472 s each on 4 vCPUs (AMD EPYC, Intel Xeon).", "r²SCAN relaxation, 128 runs (170 atoms): 121 to 1,749 s each on 16 vCPUs (AMD EPYC, Intel Xeon).", "HSE06 single point, 4 runs (170 atoms): 461 to 986 s each on 16 vCPUs (AMD EPYC, Intel Xeon)."]}